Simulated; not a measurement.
{"formula": "Ca3Sn4Te8", "space_group": "C2/m", "property": "plasma frequency and Fermi velocity", "method": {"name": "r²SCAN+rVV10", "program": "The DFT code and BoltzTraP2 26.3.1", "known_error": "In our tests on 28 metals, its plasma frequencies missed the measured ones by 13% in the median and were mostly too high, most of all in the magnets Fe and FeSn, at 1.7 and 2.6 times the measured."}, "notes": ["BoltzTraP2 interpolated the bands from 2431 irreducible k-points. The sums over the Fermi surface are at 300 K, without spin–orbit coupling. The plasma frequency is Drude's, unscreened. All electrons are taken to have one mean free path λ, which isn't calculated. Correlations that make electrons heavier are left out."], "structure": {"cell": {"a": 12.532, "b": 12.56, "c": 8.83, "beta": 134.39}, "sites": [["Ca", "2a", 0, 0, 0], ["Ca", "4e", 0.25, 0.25, 0], ["Sn", "2b", 0, 0.5, 0], ["Sn", "2d", 0, 0.5, 0.5], ["Sn", "4f", 0.25, 0.25, 0.5], ["Te", "4g", 0, 0.2499, 0], ["Te", "4h", 0, 0.2563, 0.5], ["Te", "4i", 0.2549, 0, 0.5005], ["Te", "4i", 0.2598, 0, 0.02]], "relaxed_in": "r²SCAN+rVV10", "starting_structure": "a calculated one from the Alexandria database"}, "values": {"plasma_frequency_eV": 1.77, "rms_fermi_velocity_1e5_m_per_s": 4.33, "resistivity_times_mean_free_path_1e-16_ohm_m2": 72.5, "lowest_plasma_frequency_eV": 1.54, "highest_plasma_frequency_eV": 1.99, "resistivity_times_mean_free_path_along_best_axis_1e-16_ohm_m2": 59.0, "resistivity_times_mean_free_path_along_worst_axis_1e-16_ohm_m2": 88.7}, "ground_state": {"method": "r²SCAN+rVV10", "program": "dft", "energy_above_hull_meV_per_atom": 58, "magnetic_order": "none"}, "notes_on_the_results": {"notes": ["The plasma frequency is 1.99 eV at 3° from a, 1.76 along b and 1.54 at 3° from the normal to the ab plane, with a root mean square of 1.77. On their own k-mesh, these sums have 0.21 states per eV and atom at the Fermi level.", "The resistivity times λ is 59.0 × 10⁻¹⁶ Ω m² at 4° from a, 76.0 along b and 88.7 at 4° from the normal to the ab plane, with a harmonic mean of 72.5."]}, "run_times": {"this_property": ["r²SCAN+rVV10 single point with band energies, 10 runs (15 atoms, 5×5×5 k-mesh): from 17 s (bands at 46 k-points) to 3.5 min (bands at 1,215 k-points) on 16 vCPUs, summing to 16 min.", "BoltzTraP2, band interpolation and Boltzmann transport, 5 runs (15 atoms, 4 bands): from 2 s (130 irreducible k-points) to 29 s (2,431 irreducible k-points) on 4 vCPUs (AMD EPYC), summing to 42 s.", "Together these used 4.4 vCPU-hours."]}}